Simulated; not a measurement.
{"formula": "Y2MgZn6", "space_group": "P-3m1", "property": "Bader charges", "method": {"name": "r²SCAN, with Bader's analysis of the density", "program": "our DFT code", "known_error": "In our tests on over 100 crystals, our DFT code's and VASP's mean charges of an element differed by 0.01 e in the median, and by about 0.3 e at most, in perchlorates, where our DFT code's match a calculation with all the electrons."}, "notes": ["A Bader charge is not an oxidation state: in a salt it's usually smaller, and in an alloy it also counts how the atoms share the space.", "Our own script averages the atoms' charges, and gives any maximum of the density on a bond between two like atoms of a non-metal or metalloid to those atoms.", "Electrons between the atoms, as in an electride, count as an atom's unless the density has a maximum there."], "values": {"mean_charges_e": {"Y": 1.56, "Mg": 1.44, "Zn": -0.76}, "mean_basin_volumes_Å3": {"Y": 17.3, "Mg": 6.8, "Zn": 21.1}}, "structure": {"cell": {"a": 5.762, "c": 5.843}, "sites": [["Y", "2d", "1/3", "2/3", 0.1478], ["Mg", "1a", 0, 0, 0], ["Zn", "6i", 0.1816, 0.8184, 0.6543]], "relaxed_in": "r²SCAN", "starting_structure": "a calculated one from the Alexandria database"}, "ground_state": {"method": "r²SCAN", "program": "our DFT code", "energy_above_hull_meV_per_atom": 79, "magnetic_order": "none"}, "run_times": {"this_property": ["Our DFT code, r²SCAN single point with Bader charges (9 atoms, 675 k-points): 24 s on 4 vCPUs (AMD EPYC)."]}}